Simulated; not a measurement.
{"title": "Further dissociation, on bare monoclinic HfO₂(-111): first SiH₃(NiPr₂) dissociates at its bond to NiPr₂; and in this step the fragment gives H to the face", "sort": "further dissociation", "process": "Steps of this sort occur in chemical vapour and atomic layer deposition. These molecules and this surface are one of many combinations that were calculated for comparison, and need not be a working process.", "equation": "SiH₃* → SiH₂* + H*", "notation": "A star marks what is bound to the surface. NiPr₂ is diisopropylamido.", "surface": "bare monoclinic HfO₂(-111), carrying the product of SiH₃(NiPr₂) → SiH₃* + NiPr₂*. Its Si atom is bonded to one O of the face's own", "molecules": ["SiH₃(NiPr₂), (diisopropylamino)silane (DIPAS)"], "series": [{"series": "on several surfaces: first SiH₃(NiPr₂) dissociates at its bond to NiPr₂; and in this step the fragment gives H to the face", "what_changes": "the surface", "here": "bare monoclinic HfO₂(-111)"}], "method": {"slab": "The slab was cut from the bulk crystal, with 3 trilayers, of which the lowest is held. Its back is bare and relaxed. The cell has r²SCAN+rVV10's own lattice constants. For this record DFT relaxed all but the 36 held atoms of the slab's 133 (Hf₃₆SiC₆H₁₇NO₇₂), in a periodic cell of 11.87 by 12.09 Å at 114° (1.31 nm²) that is 25 Å high. Any DFT that went into making the slab beforehand, as for its lattice constants, was done in our DFT code, another plane-wave PAW code.", "dft": "Plane-wave PAW DFT in VASP 6.6.1, with a cutoff of 500 eV, the Γ point alone, Gaussian smearing of 0.01 eV and a dipole correction. The PAW datasets are VASP's C_GW_new, H_GW, Hf_sv_GW, N_GW_new, O_GW_new and Si, whose projectors are applied in real space on slabs. Structures were converged on r²SCAN+rVV10's own forces, to 0.03 eV/Å unless a doubt says otherwise, by our optimiser, in which a learned potential only chooses the next point. Each energy is then a single point from a fresh start, with its total moment held at a whole number. Where a closed shell on a slab had orbitals that polarise easily, or a narrow gap, a start with opposed moments was tried too, and a triplet if that won, if the gap was narrow or, in r²SCAN+rVV10, if one atom had filled and empty levels close together. A molecule with a small gap was tried at other total moments. Other methods began from r²SCAN+rVV10's moments, and on a slab kept an open shell's total. The lowest state is given, and that search can miss a lower one. The values in HSE06-D3(BJ), rev-vdW-DF2 and RPBE are such single points on r²SCAN+rVV10's structures, and not those methods' own minima or saddles. RPBE has no dispersion term, so can put a state that dispersion binds, as it does a large adsorbed molecule, far too high. Short launches in RPBE start each run, seed its spins, and print the charges of r²SCAN+rVV10's orbitals, which they then hold still. Their energies and forces, of which VASP can warn, aren't used.", "search": "Paths were searched with the potential PET-MAD (PET-MAD-S 1.6, learned from r²SCAN without spin), with D3(BJ) added. From 18 choices of reacting atoms it relaxed 196 poses with the bonds half made, tried to climb from 16 of them to saddles, and drove the bonds from 20 other starts, and found 22 paths, repeats included. A second learned potential made 134 further searches for saddles. 4 of the lowest paths were then tried in DFT. The record gives one that runs downhill from the gas if there is one, and otherwise the lowest, preferring those without side reactions. Each saddle has a negative curvature in DFT, and was followed down on both sides. A lower path, or another reaction altogether, may exist.", "zero_point_terms": "They are harmonic, from the vibrations of 14 atoms at and around the reacting bonds, with all the others held. Each is for r²SCAN+rVV10's own states, and needn't suit a method whose value is between others. DFT's are from central differences of 0.03 Å, which soften the turning of an X–H, so that a free H₂'s or HF's reads up to about 200i cm⁻¹. "}, "known_errors": ["This sort of step hasn't been checked against measurements. Where 17 of our saddles' energies from the gas were set against experiments, mostly for small molecules on silicon and metals, r²SCAN+rVV10 was off by 0.38 eV on average (70% of their mean size), and too low in 16. On the same structures the error was 0.30 eV (55%) in rev-vdW-DF2, 0.28 eV (51%) in RPBE. These checks, and any counts of repeated searches, are from calculations in our DFT code, another code. On our DFT code's structures for 81 cases, VASP's barriers and energies differed from that code's by a mean 0.016 eV in r²SCAN+rVV10 (1.4% of their mean size), by 0.009 eV or less in HSE06-D3(BJ) and RPBE (under 1%), and by 0.031 eV in rev-vdW-DF2 (3%). In the 38 quickest of 64 cases that were repeated whole, r²SCAN+rVV10's values differed by a median 0.013 eV (1%). But three of those searches ended with another path or site, and had values up to fourfold, or 1.5 eV, apart.", "In 97 random steps of this kind, searched with one potential, a second search with twice the tries found a path more than 0.1 eV lower, or one with no barrier, in 16, where barriers averaged 0.9 eV. Three slower ones hadn't ended, and neither search can find a mechanism that wasn't among its routes.", "In our DFT code, a finer k-mesh moved barriers and reaction energies by under 0.01 eV on average (under 1%), and by 0.17 eV at most.", "Energies are electronic ones, extrapolated to no smearing, with no zero-point, thermal or entropy terms and no spin–orbit coupling. They hold for this slab and coverage, and the slab's size wasn't varied for this case."], "reacting_bonds": {"site_and_mechanism": "towards a Hf atom bonded to six O, with the Si brought to an O atom bonded to three Hf", "bonds_to_form": ["H111–Hf89", "Si109–O94"], "bonds_to_break": ["Si109–H111"], "bonds_free_to_break_or_stay": ["O94–Hf89"]}, "outcome": "One saddle was found on the path.", "values": [{"quantity": "barrier", "definition": "The energy of the saddle less that of the surface before the step.", "eV": {"r²SCAN+rVV10": 0.78, "HSE06-D3(BJ)": 0.74, "rev-vdW-DF2": 0.83, "RPBE": 1.04}, "agreement": "The slab's 3 methods with dispersion span 0.09 eV, or 12% of r²SCAN+rVV10's value.", "zero_point_term_to_add_eV": {"r²SCAN+rVV10": -0.02}}, {"quantity": "reverse barrier", "definition": "The energy of the saddle less that of the path's end.", "eV": {"r²SCAN+rVV10": 0.12, "HSE06-D3(BJ)": 0.1, "rev-vdW-DF2": 0.09, "RPBE": 0.08}, "agreement": "The slab's 3 methods with dispersion span 0.03 eV, or 25% of r²SCAN+rVV10's value.", "zero_point_term_to_add_eV": {"r²SCAN+rVV10": -0.01}}, {"quantity": "reaction energy", "definition": "The energy of the path's end less that of the surface before the step. It's negative where the step releases energy. The product is the minimum in which this path ends, and may not be the lowest.", "eV": {"r²SCAN+rVV10": 0.67, "HSE06-D3(BJ)": 0.64, "rev-vdW-DF2": 0.74, "RPBE": 0.96}, "agreement": "The slab's 3 methods with dispersion agree on the sign, and span 0.10 eV, or 15% of r²SCAN+rVV10's value. RPBE, without dispersion, has the same sign as r²SCAN+rVV10.", "zero_point_term_to_add_eV": {"r²SCAN+rVV10": -0.01}}, {"quantity": "reaction energy to the lowest product found", "definition": "The same equation's energy, to the lowest product of a separate search over sites and conformers, which a learned potential proposed and DFT relaxed. No path to that product was calculated. This case's series take this value. Its route or site, before it relaxed: towards a Hf atom bonded to six O, with the Si brought to an O atom bonded to three Hf. In it Hf89 is bonded to O94, O78, O80, H112, O87, O102 and O68; O94 is bonded to Si109 and Hf89; Si109 is bonded to H111, H110, O94 and O107; H112 is bonded to Hf89, Hf97 and Hf91.", "eV": {"r²SCAN+rVV10": -0.17, "HSE06-D3(BJ)": -0.26, "rev-vdW-DF2": -0.14, "RPBE": -0.2}, "agreement": "The slab's 3 methods with dispersion agree on the sign, and span 0.12 eV, or 71% of r²SCAN+rVV10's value. RPBE, without dispersion, has the same sign as r²SCAN+rVV10."}], "rate_constants": {"about": "log₁₀ of rates in s⁻¹ over one saddle at one site, by harmonic transition-state theory. Each takes its method's energies, and r²SCAN+rVV10's quantum vibrations of the atoms that the zero-point terms cover, with those under 50 cm⁻¹ raised to that. The spread is that of the methods with dispersion. It isn't the whole error, since tunnelling, other paths, anharmonic motion and the other atoms' entropy are left out. None is given where a barrier is too low for the theory, or from a molecule that the method binds by under 3kT. They haven't been checked against measurements, and aren't rates of growth or etching.", "tables": [{"of": "From the surface before the step over the saddle.", "rates": [{"celsius": 100, "log10_per_second": {"r²SCAN+rVV10": 1.6, "HSE06-D3(BJ)": 2.2, "rev-vdW-DF2": 0.9, "RPBE": -1.9}, "spread_in_decades": 1.3}, {"celsius": 200, "log10_per_second": {"r²SCAN+rVV10": 3.7, "HSE06-D3(BJ)": 4.3, "rev-vdW-DF2": 3.2, "RPBE": 1.0}, "spread_in_decades": 1.1}, {"celsius": 300, "log10_per_second": {"r²SCAN+rVV10": 5.1, "HSE06-D3(BJ)": 5.6, "rev-vdW-DF2": 4.7, "RPBE": 2.9}, "spread_in_decades": 0.9}, {"celsius": 400, "log10_per_second": {"r²SCAN+rVV10": 6.1, "HSE06-D3(BJ)": 6.5, "rev-vdW-DF2": 5.8, "RPBE": 4.2}, "spread_in_decades": 0.7}]}, {"of": "Backwards from the path's end over the saddle.", "rates": [{"celsius": 100, "log10_per_second": {"r²SCAN+rVV10": 11.1, "HSE06-D3(BJ)": 11.3, "rev-vdW-DF2": 11.4, "RPBE": 11.6}, "spread_in_decades": 0.3}, {"celsius": 200, "log10_per_second": {"r²SCAN+rVV10": 11.4, "HSE06-D3(BJ)": 11.6, "rev-vdW-DF2": 11.7, "RPBE": 11.8}, "spread_in_decades": 0.3}, {"celsius": 300, "log10_per_second": {"r²SCAN+rVV10": 11.6, "HSE06-D3(BJ)": 11.8, "rev-vdW-DF2": 11.9, "RPBE": 12.0}, "spread_in_decades": 0.3}, {"celsius": 400, "log10_per_second": {"r²SCAN+rVV10": 11.8, "HSE06-D3(BJ)": 11.9, "rev-vdW-DF2": 12.0, "RPBE": 12.1}, "spread_in_decades": 0.2}]}]}, "notes": ["HSE06-D3(BJ)'s exact exchange is on VASP's coarser grid (PRECFOCK = Fast). "], "states": {"about": "All of these are r²SCAN+rVV10's, unless a key names another method. An atom's number is its place in the cell, and a bonded neighbour is any atom within about 1.3 times the sum of the covalent radii, which at a saddle can be a mere contact. Energies count from the surface before the step, with any arriving gas far away. An imaginary wavenumber is from DFT's curvature along a direction that the optimiser's model gave, so its size is roughly a lower limit. Stiff vibrations are the harmonic ones above 1300 cm⁻¹, of the atoms around the reacting bonds alone. A slab's gap and edges are those of the whole thin slab at its k-points, surface states and underside included, so they aren't the material's own. The dipole is the whole cell's, and is positive where its positive end is on top. Bader's charges are from VASP's smooth valence density, in basins that critic2 found, and in tests lay up to 0.23 e from those of our DFT code (about 6% of Si's, and 10% of H's). ", "in_order": [{"state": "the surface before the step", "is": "a minimum", "energy_eV": 0.0, "lengths_Å": {"H111–Hf89": 4.35, "Si109–O94": 3.0, "Si109–H111": 1.49, "O94–Hf89": 2.06}, "stiff_vibrations_per_cm": [2151, 2191, 2234], "bonded_neighbours_Å": {"Hf89": "O94 2.06, O78 2.09, O68 2.09, O80 2.11, O102 2.12, O87 2.13", "O94": "Hf89 2.06, Hf97 2.13, Hf91 2.18", "Si109": "H112 1.48, H111 1.49, H110 1.49, O107 1.64", "H111": "Si109 1.49"}, "bader_charges_e": {"Hf89": 2.62, "O94": -1.33, "Si109": 2.78, "H111": -0.66}, "gap_eV": {"r²SCAN+rVV10": 2.7, "HSE06-D3(BJ)": 3.64}, "band_edges_from_the_vacuum_eV": {"r²SCAN+rVV10": {"highest_filled": -4.69, "lowest_empty": -1.98}, "HSE06-D3(BJ)": {"highest_filled": -5.26, "lowest_empty": -1.62}}, "dipole_e_Å": 0.26}, {"state": "the path's start", "is": "a minimum", "energy_eV": 0.0, "lengths_Å": {"H111–Hf89": 2.73, "Si109–O94": 2.98, "Si109–H111": 1.5, "O94–Hf89": 2.06}}, {"state": "the saddle", "is": "a saddle", "energy_eV": 0.78, "lengths_Å": {"H111–Hf89": 1.93, "Si109–O94": 1.7, "Si109–H111": 2.29, "O94–Hf89": 2.2}, "angles_deg": {"Si109–H111–Hf89": 85, "O94–Hf89–H111": 71, "H111–Si109–O94": 72, "Hf89–O94–Si109": 94}, "imaginary_wavenumber_per_cm": 278, "stiff_vibrations_per_cm": [1443, 2233, 2268], "bonded_neighbours_Å": {"Hf89": "H111 1.93, O78 2.03, O102 2.09, O80 2.13, O87 2.18, O94 2.20, O68 2.26, Si109 2.87", "O94": "Si109 1.70, Hf89 2.20, Hf97 2.29, Hf91 2.46", "Si109": "H112 1.47, H110 1.48, O107 1.67, O94 1.70, Hf89 2.87", "H111": "Hf89 1.93"}, "bader_charges_e": {"Hf89": 2.52, "O94": -1.52, "Si109": 2.87, "H111": -0.55}, "gap_eV": {"r²SCAN+rVV10": 2.65, "HSE06-D3(BJ)": 3.61}, "dipole_e_Å": 0.18}, {"state": "the path's end", "is": "a minimum", "energy_eV": 0.67, "lengths_Å": {"H111–Hf89": 1.92, "Si109–O94": 1.67, "Si109–H111": 3.2, "O94–Hf89": 2.19}, "stiff_vibrations_per_cm": [1474, 2217, 2249], "bonded_neighbours_Å": {"Hf89": "H111 1.92, O78 2.03, O102 2.11, O80 2.15, O94 2.19, O87 2.20, O68 2.25", "O94": "Si109 1.67, Hf89 2.19, Hf91 2.46, Hf97 2.49", "Si109": "H112 1.48, H110 1.48, O107 1.63, O94 1.67", "H111": "Hf89 1.92"}, "bader_charges_e": {"Hf89": 2.52, "O94": -1.53, "Si109": 2.91, "H111": -0.56}, "gap_eV": {"r²SCAN+rVV10": 2.55, "HSE06-D3(BJ)": 3.47}, "dipole_e_Å": 0.25}]}, "structures": {"about": "Positions in Å of the reacting groups and the atoms that hold them, with the vacuum along +z. The slab is periodic in its plane, so two bonded atoms may be printed a cell apart. The minima and saddles are r²SCAN+rVV10's.", "the path's start": "O68 7.21 1.91 11.28; O78 8.80 3.53 12.59; O80 8.02 0.00 12.83; O87 6.48 3.79 13.62; Hf89 7.60 2.00 13.33; Hf91 4.46 3.25 13.60; O94 5.67 1.47 13.86; Hf97 4.28 -0.14 13.77; O102 9.50 1.60 14.18; O107 5.99 -1.02 14.85; Si109 6.55 -0.21 16.16; H110 7.15 -1.14 17.15; H111 7.60 0.78 15.78; H112 5.42 0.53 16.77", "the saddle": "O68 7.22 1.92 11.26; O78 8.88 3.56 12.60; O80 8.03 0.04 12.87; O87 6.43 3.79 13.37; Hf89 7.78 2.08 13.45; Hf91 4.46 3.34 13.58; O94 5.82 1.38 14.18; Hf97 4.23 -0.20 13.74; O102 9.71 1.59 14.08; O107 5.93 -0.95 14.90; Si109 6.48 0.52 15.47; H110 7.95 0.33 15.54; H111 7.61 2.50 15.32; H112 5.86 0.90 16.75", "the path's end": "O68 7.23 1.92 11.26; O78 8.91 3.56 12.57; O80 8.02 0.04 12.88; O87 6.40 3.80 13.25; Hf89 7.79 2.11 13.43; Hf91 4.45 3.36 13.57; O94 5.89 1.52 14.36; Hf97 4.21 -0.20 13.73; O102 9.73 1.55 14.04; O107 5.96 -0.94 14.90; Si109 6.41 0.49 15.56; H110 7.88 0.64 15.66; H111 8.10 3.15 15.02; H112 5.73 0.76 16.84"}, "run_times": ["search for the lowest product with the learned potential PET-MAD and D3(BJ), 2 runs (133 atoms): 408 to 654 s each on 16 vCPUs (AMD EPYC, Intel Xeon).", "first guesses at the step's saddles with the learned potential PET-MAD and D3(BJ), 2 runs (133 atoms): 861 to 990 s each on 16 vCPUs (AMD EPYC).", "relaxations with a learned potential, and not DFT, 2 runs (133 atoms): 35 to 54 s each on one shared H100.", "checks of the proposed structures with the learned potential PET-MAD and D3(BJ), 3 runs (133 atoms): 33 to 249 s each on 8 vCPUs (AMD EPYC, Intel Xeon).", "r²SCAN+rVV10 relaxation in VASP, with the learned potential PET-MAD choosing the steps, 10 runs (108 to 133 atoms): 542 to 1,381 s each on 32 vCPUs (AMD EPYC, Intel Xeon).", "r²SCAN+rVV10 single point in VASP, after a rough start in RPBE, 13 runs (108 to 133 atoms): 341 to 713 s each on 32 vCPUs (AMD EPYC, Intel Xeon).", "r²SCAN+rVV10 relaxation of a molecule in VASP, with the learned potential PET-MAD choosing the steps (25 atoms): 618 s on 8 vCPUs (Intel Xeon).", "r²SCAN+rVV10 single point of a molecule in VASP, after a rough start in RPBE (25 atoms): 354 s on 8 vCPUs (AMD EPYC).", "search for the step's paths with the learned potential PET-MAD and D3(BJ) (133 atoms): 4,202 s on 16 vCPUs (AMD EPYC).", "searches for saddles and their ends with a learned potential, and not DFT, 3 runs (133 atoms): 12 to 149 s each on one shared H100.", "turning groups about their bonds, with no energies: 3 s on 4 vCPUs (AMD EPYC).", "r²SCAN+rVV10 search for saddles and their ends in VASP, with the learned potential PET-MAD choosing the steps (133 atoms): 8,007 s on 32 vCPUs (Intel Xeon).", "rev-vdW-DF2 single point in VASP, after a rough start in RPBE, 4 runs (133 atoms): 402 to 588 s each on 16 vCPUs (AMD EPYC).", "RPBE single point in VASP, after a rough start in RPBE, 4 runs (133 atoms): 345 to 444 s each on 16 vCPUs (AMD EPYC).", "HSE06-D3(BJ) single point in VASP, after a rough start in RPBE, 4 runs (133 atoms): 887 to 1,689 s each on 32 vCPUs (AMD EPYC).", "r²SCAN+rVV10 force constants by finite differences in VASP, 3 runs (133 atoms): 8,587 to 14,089 s each on 32 vCPUs (AMD EPYC, Intel Xeon)."]}